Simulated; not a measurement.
{"formula": "BiZn2O2(PO4)", "space_group": "Pnma", "property": "elastic stiffness", "method": {"name": "r²SCAN, from the stresses under strains of about 1% with the atoms relaxed, at 0 K", "program": "dft", "known_error": "In our tests of r²SCAN on semiconductors and insulators without moments, the bulk modulus was typically 6% from the measured one (167 crystals), and the shear modulus 4%, mostly too high (57)."}, "notes": ["The constants are the independent ones, in Voigt's notation, with x along a and y in the plane of a and b.", "The first three moduli are a polycrystal's, as Hill's means of Reuss's and Voigt's bounds, and they give the sound speeds and the Debye temperature. The hydrostatic bulk modulus is a single crystal's, in the limit of zero pressure. The minimum conductivity is Cahill's estimate of what vibrations alone would carry in the same solid fully disordered, at high temperature, and isn't the crystal's.", "An elastically stable crystal can still have unstable vibrations.", "The values leave out spin–orbit coupling.", "The remaining notes are on the crystal's structure and ground state.", "With spin–orbit coupling a gap in r²SCAN is usually too narrow, so it needn't be nearer the real one than the gap without."], "caution": "The crystal's structure or ground state is in some doubt; see the notes after the results.", "values": {"bulk_modulus_GPa": 112, "shear_modulus_GPa": 42.4, "young_modulus_GPa": 113, "poisson_ratio": 0.33, "elastically_stable": true, "elastic_constants_GPa": {"C11": 137, "C12": 57.2, "C13": 78.9, "C22": 277, "C23": 81.5, "C33": 205, "C44": 31.4, "C55": 48.9, "C66": 21.7}, "density_g_per_cm3": 6.31, "hydrostatic_bulk_modulus_GPa": 108, "bulk_modulus_bounds_GPa": [108, 117], "shear_modulus_bounds_GPa": [37.6, 47.2], "universal_anisotropy_index": 1.4, "bulk_over_shear_modulus": 2.65, "young_moduli_along_x_y_z_GPa": [104, 238, 151], "linear_compressibilities_along_x_y_z_per_TPa": [5.29, 1.91, 2.08], "longitudinal_sound_speed_km_per_s": 5.17, "transverse_sound_speed_km_per_s": 2.59, "mean_sound_speed_km_per_s": 2.91, "debye_temperature_K": 375, "minimum_lattice_thermal_conductivity_W_per_m_K": 1.1}, "structure": {"cell": {"a": 11.909, "b": 5.282, "c": 7.805}, "sites": [["Bi", "4c", 0.0994, 0.25, 0.0137], ["Zn", "4c", 0.3983, 0.25, 0.1938], ["Zn", "4c", 0.4083, 0.25, 0.7996], ["P", "4c", 0.1984, 0.25, 0.4744], ["O", "4c", 0.2449, 0.25, 0.2907], ["O", "4c", 0.293, 0.25, 0.6062], ["O", "8d", 0.0057, 0.5027, 0.8277], ["O", "8d", 0.1259, 0.0067, 0.494]], "relaxed_in": "r²SCAN", "starting_structure": "a calculated one from the Materials Project"}, "ground_state": {"method": "r²SCAN", "program": "dft", "energy_above_hull_meV_per_atom": 11, "magnetic_order": "none"}, "notes_on_the_results": {"notes": ["The remaining notes are on the crystal's structure and ground state.", "The ground state's band edges weren't searched for again with spin–orbit coupling, so its gap with that may be too wide.", "Without spin–orbit coupling, a wide gap in r²SCAN of an oxide of Bi is typically within about 10% of the measured edge of absorption."]}, "run_times": {"this_property": ["r²SCAN relaxation in a fixed cell for the elastic constants, 7 runs (40 atoms, 36 k-points): from 18 s (2 steps) to 46 s (7 steps) on 16 vCPUs (AMD EPYC), summing to 4.3 min."]}}